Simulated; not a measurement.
{"formula": "Co2ZrSn", "space_group": "Fm-3m", "property": "Mössbauer parameters", "of": {"nucleus": "119Sn"}, "method": {"name": "r²SCAN", "program": "dft", "known_error": "In our tests its isomer shifts missed 27 measured ones by 0.12 mm/s on average, and its splittings were typically a quarter off, and too large for tin(II)."}, "notes": ["The parameters are for atoms at rest.", "The hyperfine field rests on the calculated magnetic order, leaves out its orbital and dipolar parts, and isn't given as a value. At Sb in Pd₂MnSb it was 15% too large (Phys. Rev. C 13, OSTI 7362589).", "The isomer shift is against CaSnO₃ or SnO₂, from the density at the nucleus by a straight line that is fitted to measured shifts. How well it ranks similar crystals hasn't been tested.", "The values leave out spin–orbit coupling.", "The remaining notes are on the crystal's structure and ground state.", "r²SCAN can give a metal moments that are too large, or that the real one lacks, and can choose the wrong order."], "structure": {"cell": {"a": 6.261}, "sites": [["Co", "8c", 0.25, 0.25, 0.25], ["Zr", "4a", 0, 0, 0], ["Sn", "4b", 0.5, 0.5, 0.5]], "relaxed_in": "r²SCAN", "starting_structure": "a measured one from the Crystallography Open Database"}, "values": {"sites": {"Sn": {"isomer_shift_mm_per_s": 1.21, "quadrupole_splitting_mm_per_s": 0, "contact_hyperfine_field_T": null}}}, "ground_state": {"method": "r²SCAN", "program": "dft", "energy_above_hull_meV_per_atom": 0, "magnetic_order": "ferromagnetic"}, "notes_on_the_results": {"notes": ["At Sn the calculation gives a contact hyperfine field of +32.3 T, counted as positive along the crystal's net spin moment.", "By Löwdin's projections, Sn's valence shell holds 1.30 s and 3.27 p electrons. These counts move charge from anions to cations, so they compare only between sites with like neighbours, and to about 0.03 electron. In a few test crystals an s electron was worth about +3.6 mm/s of shift, and a p electron −0.4."]}, "run_times": {"this_property": ["r²SCAN single point with electric field gradients (4 atoms, 25×25×25 k-mesh, spin-polarised): 18 s on 16 vCPUs (AMD EPYC).", "r²SCAN single point with electric field gradients (4 atoms, 19×19×19 k-mesh, spin-polarised): 63 s on 4 vCPUs (AMD EPYC).", "r²SCAN single point (4 atoms, 15×15×15 k-mesh, spin-polarised): 35 s on 4 vCPUs (Intel Xeon).", "Together these used 11 vCPU-minutes."]}}